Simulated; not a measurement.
{"formula": "Rb2KSbS4", "space_group": "I-42m", "property": "spin–orbit splittings at the band edges", "method": {"name": "r²SCAN with spin–orbit coupling", "program": "dft", "known_error": "In our tests on 11 semiconductors with no atom heavier than tellurium, r²SCAN's split-off energies were typically 5% under the measured ones (in Carrier and Wei, arXiv:cond-mat/0403409), while its gaps are usually too narrow, and its spin splittings have had only one test against measurement (Sakano et al., arXiv:1205.3005)."}, "notes": ["The bands, and so the gap, were made self-consistent with spin–orbit coupling, with no atom moved.", "Coordinates of k are in the reciprocal axes of the conventional cell.", "The remaining notes are on the crystal's structure and ground state.", "The gap in r²SCAN+rVV10 is typically 20 to 30% too narrow, by our tests."], "structure": {"cell": {"a": 7.947, "c": 7.68}, "sites": [["Rb", "4c", 0, 0.5, 0], ["K", "2a", 0, 0, 0], ["Sb", "2b", 0, 0, 0.5], ["S", "8i", 0.1703, 0.1703, 0.3203]], "relaxed_in": "r²SCAN+rVV10", "starting_structure": "a calculated one from the Alexandria database"}, "values": {"r²SCAN_gap_without_the_coupling_eV": 2.66, "r²SCAN_gap_with_the_coupling_eV": 2.65, "valence_top_at": "zone-boundary point k = (1, 0, 0)", "conduction_bottom_at": "Γ", "valence_spin_splitting_meV": 0, "valence_spin_splitting_coefficient_α_eV_Å": "under 0.05", "conduction_spin_splitting_meV": 0, "conduction_spin_splitting_coefficient_α_eV_Å": "under 0.05"}, "ground_state": {"method": "r²SCAN+rVV10", "program": "dft", "energy_above_hull_meV_per_atom": 17, "magnetic_order": "none"}, "notes_on_the_results": {"notes": ["Without the coupling, the valence edge at the zone-boundary point k = (1, 0, 0) has three levels within 53 meV. With it, the second pair of levels there lies 21 meV lower than the first, and the third 73 meV lower. The closest fit to one threefold level has a split-off energy of 39 meV. That doesn't count as a value, since unrelated levels can fit so small an energy by chance.", "Without the coupling, the conduction edge isn't a threefold level that lies clear of the other bands, so it gets no split-off energy.", "Spins at the valence edge: the band's two branches lie within 1 meV of each other. Near the zone-boundary point k = (1, 0, 0) they have no splitting that is linear in k, or one with a coefficient under 0.05 eV Å. The fit gives about 0.018, which is too small to be resolved here.", "Spins at the conduction edge: the band's two branches lie within 1 meV of each other. Near Γ they have no splitting that is linear in k, or one with a coefficient under 0.05 eV Å."]}, "run_times": {"this_property": ["r²SCAN single point, 2 runs (8 atoms): 7 s (32 k-points) and 16 s (192 k-points) on 4 vCPUs (Intel Xeon).", "r²SCAN single point with band energies, 2 runs (8 atoms, 32 k-points): 5 s (bands at 6 k-points) and 7 s (bands at 34 k-points) on 4 vCPUs (AMD EPYC).", "r²SCAN+SOC single point with band energies (8 atoms, 32 k-points, with a search for the band edges over many further k-points): 24 s on 16 vCPUs (Intel Xeon).", "Together these used 8.7 vCPU-minutes."]}}